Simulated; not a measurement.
{"formula": "BaLa2CuS5", "space_group": "I4/mcm", "property": "Bader charges", "method": {"name": "r²SCAN, with Bader's analysis of the density", "program": "our DFT code", "known_error": "In our tests on over 100 crystals, our DFT code's and VASP's mean charges of an element differed by 0.01 e in the median, and by about 0.3 e at most, in perchlorates, where our DFT code's match a calculation with all the electrons."}, "notes": ["Sites are numbered by element in the order of the structure's list, and are given only where an element's atoms differ by 0.05 e or more.", "A Bader charge is not an oxidation state: in a salt it's usually smaller, and in an alloy it also counts how the atoms share the space.", "Our own script averages the atoms' charges, and gives any maximum of the density on a bond between two like atoms of a non-metal or metalloid to those atoms.", "Electrons between the atoms, as in an electride, count as an atom's unless the density has a maximum there."], "caution": "The crystal's structure or ground state is in some doubt; see the notes after the results.", "structure": {"cell": {"a": 7.952, "c": 13.597}, "sites": [["Ba", "4a", 0, 0, 0.25], ["La", "8h", 0.1623, 0.6623, 0], ["Cu", "4b", 0, 0.5, 0.25], ["S", "4c", 0, 0, 0], ["S", "16l", 0.1469, 0.6469, 0.3635]], "relaxed_in": "r²SCAN", "starting_structure": "a calculated one from the Alexandria database"}, "values": {"mean_charges_e": {"Ba": 1.54, "La": 1.89, "Cu": 0.63, "S": -1.19}, "charges_of_unlike_sites_e": {"S1": -1.25, "S2": -1.17}, "mean_basin_volumes_Å3": {"Ba": 26.5, "La": 20.1, "Cu": 12.9, "S": 27.1}}, "ground_state": {"method": "r²SCAN", "program": "our DFT code", "energy_above_hull_meV_per_atom": 46, "magnetic_order": "antiferromagnetic", "kind_of_order_is_decided_in_this_method": false}, "notes_on_the_results": {"notes": ["The remaining notes are on the crystal's structure and ground state.", "The magnetic order is undecided, since the lowest states are too close to rank with confidence. DFT often gives a metal weak moments that the real one lacks, so this one's may not be real."]}, "run_times": {"this_property": ["Our DFT code, r²SCAN single point with Bader charges (36 atoms, 100 k-points, spin-polarised): 1.7 min on 16 vCPUs (Intel Xeon)."]}}